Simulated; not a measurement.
{"formula": "Ba4RhGa3", "space_group": "Pmm2", "property": "Bader charges", "method": {"name": "r²SCAN, with Bader's analysis of the density", "program": "our DFT code", "known_error": "In our tests on over 100 crystals, our DFT code's and VASP's mean charges of an element differed by 0.01 e in the median, and by about 0.3 e at most, in perchlorates, where our DFT code's match a calculation with all the electrons."}, "notes": ["Sites are numbered by element in the order of the structure's list, and are given only where an element's atoms differ by 0.05 e or more.", "A Bader charge is not an oxidation state: in a salt it's usually smaller, and in an alloy it also counts how the atoms share the space.", "Our own script averages the atoms' charges, and gives any maximum of the density on a bond between two like atoms of a non-metal or metalloid to those atoms.", "Electrons between the atoms, as in an electride, count as an atom's unless the density has a maximum there."], "structure": {"cell": {"a": 4.502, "b": 5.002, "c": 11.992}, "sites": [["Ba", "1a", 0, 0, 0], ["Ba", "1b", 0, 0.5, 0.4791], ["Ba", "1c", 0.5, 0, 0.7061], ["Ba", "1d", 0.5, 0.5, 0.2038], ["Rh", "1a", 0, 0, 0.307], ["Ga", "1b", 0, 0.5, 0.7978], ["Ga", "1c", 0.5, 0, 0.3939], ["Ga", "1d", 0.5, 0.5, 0.9061]], "relaxed_in": "r²SCAN", "starting_structure": "a calculated one from the Alexandria database"}, "values": {"mean_charges_e": {"Ba": 1.07, "Rh": -1.48, "Ga": -0.93}, "charges_of_unlike_sites_e": {"Ga1": -1.06, "Ga2": -0.67, "Ga3": -1.07}, "mean_basin_volumes_Å3": {"Ba": 33.2, "Rh": 35.7, "Ga": 33.8}}, "ground_state": {"method": "r²SCAN", "program": "our DFT code", "energy_above_hull_meV_per_atom": 59, "magnetic_order": "none"}, "run_times": {"this_property": ["Our DFT code, r²SCAN single point with Bader charges (8 atoms, 336 k-points): 59 s on 4 vCPUs (AMD EPYC)."]}}